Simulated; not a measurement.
{"fragment": "Hf(MeCp)(NH3)", "formula": "HfC6H10N", "abbreviations": {"MeCp": "methylcyclopentadienyl, C6H7"}, "face": "HfN(100)", "about": "Part of a network of reactions for the thermal atomic layer deposition of HfN on itself. The slab was cut from the crystal at rev-vdW-DF2's lattice (a = 4.529 Å), and is 6.9 Å thick, with its lowest 50% of atoms held and Hf and N outermost. In rev-vdW-DF2 it had the lowest surface energy of 6 endings with the film's own formula, of 6 low-index faces that aren't polar, each in its smallest cell. In rev-vdW-DF2's tests of this slab with Cl, CO and an adatom, a finer k-mesh than the energies' moved an energy of adsorption by up to 0.02 eV (1.1%), a wider cell (where the site was the same) by 0.01 eV (0.6%), and more held layers by 0.07 eV (3.0%), where the percentages are of those energies' mean size. Its low work function can bring the program's warning of density in the vacuum, but 7.5 Å more vacuum moved the energies of NH₃, NH₂ and Br by at most 0.001 eV (0.1% of their binding). Vibrations are taken on a rigid slab, so by the reduced mass the stretch of a bond to one of its N, other than H's, can be a quarter or more too low.", "method": "Plane-wave PAW DFT. rev-vdW-DF2 made the structures and vibrations, from starts that learned potentials proposed, and r²SCAN+rVV10, optB88-vdW and RPBE are single points on those structures. optB88-vdW is close kin to rev-vdW-DF2, so their agreement shows little, and RPBE has no dispersion, so it binds large fragments too weakly. A star marks what is adsorbed. Each fragment is alone in its cell on a clean face, where a film that grows is crowded and rough. Energies are electronic, with no zero-point energy unless they say so. The slab is Hf40N40, with its lowest 40 atoms held, in a cell of 1.03 nm² by 27.5 Å, with a dipole correction. Its k-mesh is 2×2 shifted for structures and 3×3 for energies, which are extrapolated from a Gaussian smearing of 0.2 eV. Each energy had a search for lower electronic states. rev-vdW-DF2's also tested for a magnet, and the other methods have spin only where it found one. Free molecules and solids were relaxed in rev-vdW-DF2 too, in cells and meshes of their own, and each method has one cutoff for them and the slab. Atoms count as bonded within 1.22 times the sum of their covalent radii plus 0.1 Å, and hollows of different stacking aren't told apart. Wavenumbers are with the slab held still, so by the reduced mass the stretch of a bond to one of its atoms is too low, by up to about half where that atom is much the lighter.", "search": "The learned potential PET-MAD relaxed 112 starts, which were made by docking it at random sites. It then tried 96 changes to the lowest. Another learned potential relaxed 144 more starts. DFT relaxed 5 of the proposed structures.", "known_errors": ["Against 9 binding energies of H, O and small molecules on Ru, Rh and Ir, derived from measurements, the mean absolute error was 0.33 eV (29% of the mean size) in rev-vdW-DF2, 0.49 (43%) in r²SCAN+rVV10, 0.33 (29%) in optB88-vdW and 0.29 (25%) in RPBE. In rev-vdW-DF2, all of them were too strong. RPBE's error is mostly that of NH₃ and two alkanes, which it binds too weakly or not at all. In rev-vdW-DF2, 7 differences between them of over 0.2 eV (0.61 on average) were 25% off, and 100% had the right sign. So rev-vdW-DF2 missed our pass mark (0.2 eV and 25%, with differences under 50% off and 85% right in sign). Trends between faces are barely tested. No measured case had a halogen, a precursor or a large ligand, or was on Mo or a compound.", "In all 26 whole reactions that were checked against tabulated enthalpies (of metal halides, carbonyls and RuO₄), all four methods put the way from the gaseous precursor to the film too far uphill, by a mean 1.6 to 1.9 eV a molecule (47% to 57% of the mean size). Their spread doesn't show this error, and how it's shared among the steps is unknown.", "A random 75 early fragments were searched again, about three times as hard and from another seed. In rev-vdW-DF2 that found a state over 0.1 eV lower (3% of a mean formation energy) in 6 of them, by at most 0.8 eV. The larger ones among them had had about 50 to 65 starts on PET-MAD, where later ones have 112."], "first_starts_that_became_something_else_on_PET-MAD": {"HfH(cyclo[C(CH3)CCHCHCH])(NH3)*": 1}, "formation_energy_eV": {"reaction": "Hf(solid) + 6 CH4(g) + NH3(g) → Hf(MeCp)(NH3)* + 8.5 H2(g)", "rev-vdW-DF2": 4.84, "r²SCAN+rVV10": 5.39, "optB88-vdW": 4.68, "RPBE": 7.05, "range": "2.37 eV, 43% of their mean size (0.71 eV without RPBE)", "signs": "agree"}, "in_rev-vdW-DF2": {"bonded": "Hf to 4 Hf and 1 N; C to 1 Hf; H to 1 Hf", "bonds_to_the_slab_Å": {"Hf1–N(s)": [2.16], "Hf1–Hf(s)": [3.15, 3.18, 3.19, 3.2], "C9–Hf(s)": [2.66], "H10–Hf(s)": [2.31]}, "own_bonds_Å": {"Hf1–C6": 2.56, "C2–C6": 1.5, "Hf1–C7": 2.47, "C6–C7": 1.42, "Hf1–C9": 2.43, "C7–C9": 1.44, "Hf1–C11": 2.47, "C9–C11": 1.44, "Hf1–C13": 2.54, "C6–C13": 1.43, "C11–C13": 1.42, "Hf1–N15": 2.34}, "bader_charge_e": 0.27, "bader_charges_e": {"Hf1": 1.12, "C2": 0.03, "C6": -0.11, "C7": -0.17, "C9": -0.34, "C11": -0.16, "C13": -0.16, "N15": -1.14}, "work_function_eV": {"clean": 2.87, "with_it": 2.38}, "d_band_centre_of_the_bonded_atoms_when_clean_eV": 1.44, "largest_move_of_a_slab_atom_Å": 0.12, "wavenumbers_cm-1": "37 39 62 78 86 98 109 122 123 156 165 255 274 328 329 346 461 535 576 590 621 722 751 798 804 884 908 949 991 1009 1010 1033 1159 1199 1214 1320 1344 1360 1373 1431 1450 1468 1547 1559 2915 2921 2972 2989 3104 3133 3141 3214 3307 3321", "poses_and_their_eV_above_it_on_the_structures_mesh": [["Hf to 4 Hf and 1 N; C to 1 Hf; H to 1 Hf", 0.0], ["Hf to 4 Hf and 1 N; C to 1 Hf (×2)", 0.09]], "structure_Å": "Hf1 0.00 0.00 2.12; C2 -1.63 0.43 5.29; H3 -0.80 0.86 5.87; H4 -2.33 0.00 6.01; H5 -2.16 1.24 4.76; C6 -1.14 -0.61 4.32; C7 -1.88 -1.14 3.24; H8 -2.92 -0.91 2.99; C9 -1.07 -2.13 2.58; H10 -1.48 -2.98 2.00; C11 0.20 -2.18 3.27; H12 1.01 -2.86 3.04; C13 0.14 -1.25 4.33; H14 0.95 -1.02 5.02; N15 0.75 1.84 3.35; H16 1.74 2.02 3.14; H17 0.66 1.78 4.38; H18 0.24 2.68 3.04; Hf(s) 1.04 2.03 -0.11; Hf(s) 2.08 -1.06 -0.03; Hf(s) -2.06 1.01 -0.03; Hf(s) -1.02 -2.09 -0.08; N(s) 0.01 -0.03 -0.04"}, "run_times": ["a search for a fragment's poses with the learned potential PET-MAD (98 atoms): 963 s on 16 vCPUs (AMD EPYC).", "relaxations with a learned potential, and not DFT (98 atoms): 34 s on one shared H100.", "rev-vdW-DF2 relaxation of a slab, 6 runs (80 to 98 atoms): 41 to 1,198 s each on 16 vCPUs (AMD EPYC, Intel Xeon).", "rev-vdW-DF2 single point on a slab, with a search for lower electronic states, 4 runs (80 to 98 atoms): 36 to 1,276 s each on 16 vCPUs (AMD EPYC, Intel Xeon).", "r²SCAN+rVV10 single point on a slab, with a search for lower electronic states, 2 runs (80 to 98 atoms): 260 to 328 s each on 16 vCPUs (AMD EPYC, Intel Xeon).", "optB88-vdW single point on a slab, with a search for lower electronic states, 2 runs (80 to 98 atoms): 99 to 159 s each on 16 vCPUs (Intel Xeon).", "RPBE single point on a slab, with a search for lower electronic states, 2 runs (80 to 98 atoms): 61 to 116 s each on 16 vCPUs (AMD EPYC, Intel Xeon).", "rev-vdW-DF2 force constants of an adsorbate by finite differences in the DFT code, 3 runs (98 atoms): 741 to 1,363 s each on 16 vCPUs (AMD EPYC, Intel Xeon)."]}